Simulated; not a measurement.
{"formula": "BaGe4O9", "space_group": "P321", "property": "point defect", "of": {"defect": "Sb on Ge's site", "site": ["Ge", "6g", 0.1498, 0.6625, 0.5916]}, "method": {"name": "r²SCAN supercell at one k-point, searched from several starting structures in PBEsol, relaxed in VASP, given its energies by single points in our DFT code, corrected for its size, and set against HSE06's band edges, with VASP's changes of energy in a larger supercell of 168 atoms", "program": "VASP 6.6.1 for the supercells' structures, with our DFT code for their energies, our DFT code for the band edges and the permittivity, and pydefect 0.10.1 for the correction", "known_error": "Twenty donors' levels were 0.15 eV from measured ones on average, but the seven deeper than 0.1 eV were 0.4 off and the worst 1.4; formation energies were 0.5 eV off for Schottky and Frenkel pairs, nearly all in halides, and a like calculation of neutral oxygen vacancies was 0.8 eV off; those tests had no larger supercell. All those tests but the oxygen vacancies' had VASP's energies for the supercells, and not our DFT code's. The cells weren't relaxed again in our DFT code, which would usually change the energies only slightly. A capture's relaxation and emission peak are more sensitive to that."}, "notes": ["Only the nearest neighbours are listed, so longer bonds may be left out. An element's sites are numbered in the order in which the structure lists them. HSE06 often makes so wide a gap too narrow, by a few tenths of an eV or, in the widest, by over 2 eV, so levels may lie further from one edge or both than is given, and one just inside the true gap may be missed. The edges' error also passes into the formation energies of charged states, and of those with a shallow or localised carrier.", "The remaining notes are on the crystal's structure and ground state.", "The gap in r²SCAN is typically 20 to 30% too narrow, by our tests."], "caution": "Some of these results are doubtful; see the notes after them.", "structure": {"cell": {"a": 11.649, "c": 4.755}, "sites": [["Ba", "3e", 0.332, 0, 0], ["Ge", "1a", 0, 0, 0], ["Ge", "2d", "1/3", "2/3", 0.1011], ["Ge", "3f", 0.821, 0, 0.5], ["Ge", "6g", 0.1498, 0.6625, 0.5916], ["O", "3f", 0.5179, 0, 0.5], ["O", "6g", 0.0636, 0.1518, 0.2352], ["O", "6g", 0.1115, 0.7868, 0.6916], ["O", "6g", 0.182, 0.5885, 0.8752], ["O", "6g", 0.2502, 0.5137, 0.3256]], "relaxed_in": "r²SCAN", "starting_structure": "a calculated one from the Materials Project"}, "values": {"host_band_gap_eV": 5.2, "stable_charges": [1, -1], "transition_levels": [{"charges": "+1/-1", "above_valence_band_eV": 3.79, "below_conduction_band_eV": 1.4}], "formation_energy_with_fermi_level_at_valence_band_top_eV": {"+1": -2.29, "0": 1.94, "-1": 5.3}, "formation_energy_with_fermi_level_in_mid_gap_eV": 0.31, "growth_for_these_energies": {"favours_the_defect": "most", "chemical_potentials_from_elements_at_0_K_eV": {"Sb": 0.0, "Ge": -0.91}, "in_equilibrium_with": ["solid Sb₂O₃ from the Materials Project", "solid BaSb₂O₆ from the Materials Project"]}, "capture_of_a_carrier": {"charge_before": -1, "captures": "hole", "zero_phonon_line_eV": 3.35, "relaxation_energy_eV": 1.5, "mean_phonon_energy_meV": 47, "huang_rhys_factor": null, "classical_barrier_to_nonradiative_capture_eV": 0.57, "emission_peak_if_radiative_eV": 1.85, "emission_width_at_300_K_eV": 0.74}}, "ground_state": {"method": "r²SCAN", "program": "our DFT code", "energy_above_hull_meV_per_atom": 0, "magnetic_order": "none"}, "notes_on_the_results": {"notes": ["The perfect crystal gains by a distortion that a defect or a carrier set off in another calculation, so it is probably unstable at 0 K, and these numbers are for the undistorted form.", "Charges from +1 to −1 were calculated, in a supercell of 84 atoms whose images lie 9.5 Å apart. There, at one mean-value k-point, away from Γ, VASP relaxed 39 defect structures with PBEsol, and then, with r²SCAN, the best at each charge that the defect held. A relaxation stops, often at its first step in the second functional, once it is predicted to gain under 4 meV more in the first or 8 meV in the second, and that gain is counted. One that runs out of steps may have up to 50 meV left. The size correction (after Kumagai and Oba) uses a static permittivity of 9.8 to 12.0 by axis. Each of three sites of Ge had its own search through the charges. The numbers here are for the site Ge4, on which the defect costs least in r²SCAN, to within 0.05 eV, at a charge of −1. Of the four sites that Ge has, only three were calculated.", "Aligned by the mean electrostatic potential, HSE06's valence-band top lies 0.82 eV below r²SCAN's, and its conduction-band bottom 0.34 eV above r²SCAN's, whose gap is 4.04 eV with the supercell's settings. Unless it is said below, a deep level stays put while those edges move, so its depth changes by that edge's shift.", "The formation energies and levels are from single points in our DFT code with r²SCAN, at the same k-point, on the structures that VASP relaxed: the perfect cell's and the defect's at charges of +1, 0 and −1. The elements' energies are our DFT code's too, as the chemical potentials are. The structures, the spins, the orbitals that decide which states count, the changes in the larger supercell and the relaxation that follows a capture are VASP's. So are r²SCAN's own gap and band edges above, and the energy by which the perfect crystal traps a carrier, which therefore compares only roughly with the energies here. Any other structure's energy is VASP's, plus the two codes' difference at the nearest of those charges.", "With r²SCAN, VASP also relaxed the states that are stable or nearly so in a larger supercell, of 168 atoms whose images lie 12.6 Å apart, and corrected them likewise. That changed their energies by +0.06 eV at +1, −0.05 eV at 0 and −0.09 eV at −1. The results include those changes, while the structures, the relaxation that follows a capture and any other state's energy are the first cell's. Counting from the valence-band top, the first cell alone gave (+1/−1) at 3.87 eV.", "The level (+1/−1) takes more than one electron at once (negative U), and there the charge 0 lies 0.44 eV higher.", "At a charge of +1, it has 6 O at 1.90 to 2.20 Å, where Ge had 4 O at 1.74 to 1.78 Å, and lies 0.3 Å off the site. At a charge of −1, it has 4 O at 1.96 to 2.09 Å, where Ge had 4 O at 1.74 to 1.78 Å, and lies 0.5 Å off the site, and one O atom has moved 1.2 Å off its site.", "At a charge of −1 the defect can capture a hole from the valence-band top, which frees 3.35 eV. The atoms then move, by 7.2 amu^½ Å in mass-weighted distance, and give 1.50 eV to phonons, so the emission peaks at 1.85 eV. Of that relaxation, 0.38 eV is the correction for the cell's size, mostly for the ions' polarisation beyond it. The motion and its forces are only those within the cell. By the forces that set off that motion, the phonons' mean energy is 47 meV, and so the Huang–Rhys factor is 32. That makes the band 0.63 eV wide at half its height in the cold, and 0.74 eV at 300 K. The two states' parabolas cross 0.57 eV up, which is the classical barrier to capture without light. Any error in HSE06's gap passes into these energies. This capture is at the level (0/−1), 3.35 eV above the valence-band top and 1.84 eV below the conduction-band bottom. That isn't among the levels above, since the state at a charge of 0 misses being stable by 0.44 eV where it comes nearest. In that state, with one unpaired electron and 74% of the atoms' spin on one Sb and two O, it has 4 O at 1.92 to 2.01 Å, where Ge had 4 O at 1.74 to 1.78 Å, and lies 0.3 Å off the site. Stiff modes rule the phonons' mean energy, and far softer ones the atoms' motion, so that Huang–Rhys factor can't be trusted. The hole is taken from its band's edge, though by this method it first traps itself in this crystal, by 0.94 eV, which would lower the zero-phonon line by as much. In our tests in GaN, this method's emission peaks were 0.15 to 0.9 eV too low.", "The levels on the other sites are only for information, and are from r²SCAN's energies in the first supercell, counted from HSE06's valence-band top. On Ge1 it costs 0.61 eV less in mid-gap, and has (+1/0) at 4.18 eV; (0/−1) unsettled at 4.81 eV. On Ge2 it costs 0.36 eV less in mid-gap, and has (+1/0) at 4.58 eV; (0/−1) unsettled at 5.16 eV.", "O₂ is taken as no richer than at 1000 K and 1 bar, and all else is at 0 K. With the Fermi level less than 2.29 eV above the valence-band top its energy is below zero, so it would form until it had pushed the Fermi level back."]}, "run_times": {"this_property": ["Our DFT code, r²SCAN single point (42 atoms, 20 k-points): 28 s on 4 vCPUs (Intel Xeon 6975P-C).", "Our DFT code, HSE06 single point with band energies (42 atoms, 16 k-points, bands at 3 k-points): 3.6 min on 16 vCPUs (AMD EPYC).", "Our DFT code, r²SCAN single point with band energies (42 atoms, 45 k-points, bands at 4 k-points): 58 s on 4 vCPUs (Intel Xeon 6975P-C).", "Our DFT code, r²SCAN DFPT Γ-point phonons, permittivity and Born charges with their ground state (42 atoms, 20 k-points, further k-points of its own for the field's response): 2.7 min on 16 vCPUs (AMD EPYC).", "pydefect, finite-size charge corrections, 51 runs: 2 to 5 s each on 4 vCPUs, summing to 2.3 min.", "Our DFT code, r²SCAN single point, 4 runs (84 atoms, 1 k-point): from 27 s (charged cell) to 90 s on 4 vCPUs (Intel Xeon), summing to 4.1 min.", "Its runs, timed or not, include those on the perfect crystal, and any on an element, but not those behind its hull of competing phases."]}}